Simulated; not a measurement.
{"property": "migration barrier of a dopant or an impurity", "host": "BN", "host_structure": "zinc-blende", "guest": "He", "defect": "interstitial He", "charge": 0, "unpaired_electrons": 0, "choice_of_charge": "Only this charge was tried. It needn't be the stable one at a given Fermi level.", "definition": "The highest point of the lowest path that was found on which the guest can travel without end in at least one direction, counted from the defect's lowest form (a form is a relaxed local minimum), at a fixed charge and spin. As for diffusion in equilibrium, the path needn't pass through that form, though a guest that starts there has to get out of it first. The guest may take a host atom's site while that atom stays beside it (within 3.3 Å for the lowest form, unless the path has a lower one, and about 4.7 Å on the way, or 0.3 Å more in the larger cell). It leaves out the energy to form the defect, and any trapping at others.", "method": "Plane-wave PAW DFT in our DFT code, on the host's r²SCAN lattice, with the supercell fixed and all atoms free. Forms were relaxed from many starts and joined by climbing-image elastic bands, in r²SCAN at 420 eV, in 128 sites with one mean-value k-point. The search then went on from its low forms and hops in 432 sites with the Γ point. In all it took 44 relaxations and 20 bands in r²SCAN. r²SCAN's barrier is from single points on the deciding structures, at 520 eV with one mean-value k-point. HSE06's adds to each of those the change from r²SCAN to HSE06 in the 128-site cell, where both relaxed the forms and the bands. HSE06 had no search of its own. The barrier has no spin polarisation. Single points at 420 eV, with the searches' k-points, then tested the lowest form and the highest saddle against r²SCAN's triplet and, if that lay under 2.5 eV above, against a start with opposite spins. Warnings about magnetism can come from those. There is no zero-point, thermal, spin–orbit or added dispersion term.", "known_errors": "Against measured barriers of interstitials, r²SCAN missed 13 in covalent semiconductors, mostly silicon, by 0.11 eV on average (at worst 0.75 too low); 5 of H, Li and He in TiO₂, SnO₂ and In₂O₃ by 0.42 eV on average (at worst 1.15 too low); and 10 loosely measured ones, most in nitrides, by 0.43 eV on average (at worst 1.15 too low). HSE06 did about as well. None was of a halogen or in HfO₂, ZrO₂ or Al₂O₃, and a measured barrier can include trapping or be along a harder direction. The search can miss a lower form or path. A second one, with other random starts and twice the effort, moved 3 of 97 barriers by over 0.1 eV. VASP, on the same structures, came within 0.02 eV of 18 r²SCAN barriers of closed-shell defects in hosts with a gap, on average, and 0.11 at worst.", "migration_barrier_eV": {"r2SCAN": 2.39, "HSE06": 2.4}, "r2SCAN_barrier_is_for_travel": "in all three dimensions", "directions": {"about": "These are r²SCAN's as relaxed, and those by extent count from form A. Directions and planes are in the conventional cell, and stand for their equivalents, which together may span more dimensions than one path does. All but the lowest had a lighter search, and so are upper bounds.", "r2SCAN_barriers_by_extent_of_travel_eV": {"in all three dimensions": 2.39}}, "path": {"about": "Structures and energies here are r²SCAN's as relaxed, before the final single points, and energies count from form A. A letter stands for all of a form's copies by symmetry, and a hop may be taken either way. Up to five of the lowest forms are listed, with those on the path. Other atoms than those named may lie well off their sites.", "forms": {"A": {"r2SCAN_energy_eV": 0.0, "is": "He between the sites. Nearest to the guest are 4 B at 1.62 Å and 6 N at 1.85 Å."}, "B": {"r2SCAN_energy_eV": 1.3, "is": "He between the sites. Nearest to the guest are 4 N at 1.65 Å and 6 B at 1.85 Å."}}, "hops": [{"hop": 1, "between": ["A", "B"], "largest_moves": "He by 1.6 Å", "r2SCAN_energies_along_it_eV": [0.0, 1.02, 2.39, 1.82, 1.3], "is_the_highest": true}], "a_sequence_of_hops_that_repeats": [1, 1], "at_the_highest_saddle": "Nearest to the guest are 3 B at 1.62 Å and 3 N at 1.62 to 1.63 Å."}, "r2SCAN_as_relaxed_by_sites_in_the_supercell_eV": {"128": 2.4, "432": 2.39, "128, for the larger cell's form and saddle": 2.4}, "structures": {"about": "The cells are the host's r²SCAN ones. The atoms are those within 4.5 Å of the guest, in Å from it, as r²SCAN relaxed them. The saddle needn't lie beside the lowest form.", "space_group": "F-43m (216)", "conventional_cell_ang": [[3.61, 0.0, 0.0], [0.0, 3.61, 0.0], [0.0, 0.0, 3.61]], "supercell_ang": [[0.0, 10.829, 10.829], [10.829, 0.0, 10.829], [10.829, 10.829, 0.0]], "lowest_form": ["He 0.00 0.00 0.00", "B 0.94 -0.94 0.94", "B -0.94 -0.94 -0.94", "B -0.94 0.94 0.94", "B 0.94 0.94 -0.94", "N 0.00 0.00 -1.85", "N -1.85 0.00 0.00", "N 0.00 0.00 1.85", "N 1.85 0.00 0.00", "N 0.00 1.85 0.00", "N 0.00 -1.85 0.00", "B 0.90 2.72 0.90", "B 2.72 0.90 0.90", "B 2.72 -0.90 -0.90", "B 0.90 0.90 2.72", "B 0.90 -2.72 -0.90", "B -0.90 -0.90 2.72", "B 0.90 -0.90 -2.72", "B -2.72 -0.90 0.90", "B -0.90 0.90 -2.72", "B -0.90 2.72 -0.90", "B -2.72 0.90 -0.90", "B -0.90 -2.72 0.90", "N 1.81 -1.80 -1.81", "N 1.81 1.81 1.81", "N -1.81 -1.81 1.81", "N -1.81 1.81 -1.81", "N 1.82 -1.82 1.82", "N -1.82 -1.82 -1.82", "N -1.82 1.82 1.82", "N 1.82 1.82 -1.82", "B 2.72 -0.90 2.72", "B 2.72 -2.72 0.90", "B 0.90 -2.72 2.72", "B 2.72 2.72 -0.90", "B 2.72 0.90 -2.72", "B -2.72 -2.72 -0.90", "B -2.72 0.90 2.72", "B -0.90 2.72 2.72", "B -0.90 -2.72 -2.72", "B -2.72 -0.90 -2.72", "B -2.72 2.72 0.90", "B 0.90 2.72 -2.72", "N 0.00 -3.62 -1.81", "N 3.62 -1.81 0.00", "N 3.62 0.00 1.81", "N 0.00 -1.81 3.62", "N 1.81 0.00 3.62", "N 1.81 -3.62 0.00", "N 3.62 0.00 -1.81", "N 3.62 1.81 0.00", "N 0.00 1.81 3.62", "N 0.00 3.62 1.81", "N -1.81 0.00 3.62", "N 1.81 0.00 -3.62", "N 1.81 3.62 0.00", "N 0.00 -3.62 1.81", "N -1.81 -3.62 0.00", "N -3.62 -1.81 0.00", "N -3.62 0.00 1.81", "N 0.00 -1.81 -3.62", "N -1.81 3.62 0.00", "N -3.62 0.00 -1.81", "N -3.62 1.81 0.00", "N -1.81 0.00 -3.62", "N 0.00 1.81 -3.62", "N 0.00 3.62 -1.81"], "highest_saddle": ["He 0.00 0.00 0.00", "B -0.40 -0.40 -1.52", "B 1.52 -0.40 0.40", "B -0.40 1.52 0.40", "N 0.59 -1.39 -0.59", "N -1.39 0.59 -0.59", "N 0.59 0.59 1.39", "N -1.24 -1.24 1.24", "B -2.19 -0.34 0.34", "B -0.34 -2.19 0.34", "B -0.34 -0.34 2.19", "N 0.52 2.34 -0.52", "N 2.34 0.52 -0.52", "N 0.52 0.52 -2.34", "B 1.42 1.42 -1.42", "N 2.37 -1.29 1.29", "N -1.29 -1.29 -2.37", "N -1.29 2.37 1.29", "B -2.23 1.46 -1.46", "B 1.46 -2.23 -1.46", "B 1.46 1.46 2.23", "N -1.27 -3.08 -0.55", "N 0.55 -3.08 1.27", "N -3.08 0.55 1.27", "N -3.08 -1.27 -0.55", "N 0.55 -1.27 3.08", "N -1.27 0.55 3.08", "B -2.18 -2.18 -1.44", "B 1.44 -2.18 2.18", "B -2.18 1.44 2.18", "N -1.28 2.35 -2.35", "N 2.35 -1.28 -2.35", "N 2.35 2.35 1.28", "B -0.38 1.44 -3.24", "B 1.44 -0.38 -3.24", "B -0.38 3.24 -1.44", "B 3.24 -0.38 -1.44", "B 1.44 3.24 0.38", "B 3.24 1.44 0.38", "B -2.15 -2.15 2.15", "N -3.10 0.54 -2.36", "N 0.54 -3.10 -2.36", "N 2.36 -3.10 -0.54", "N -3.10 2.36 -0.54", "N 2.36 0.54 3.10", "N 0.54 2.36 3.10", "B -2.19 3.26 0.37", "B 3.26 -2.19 0.37", "B -2.19 -0.37 -3.26", "B -0.37 -2.19 -3.26", "B -0.37 3.26 2.19", "B 3.26 -0.37 2.19", "N 2.33 2.33 -2.33", "B -3.99 -0.37 -1.45", "B -0.37 -3.99 -1.45", "B 1.45 -3.99 0.37", "B -0.37 1.45 3.99", "B 1.45 -0.37 3.99", "B -3.99 1.45 0.37", "N -1.28 0.53 -4.15", "N 0.53 -1.28 -4.15", "N -1.28 4.15 -0.53", "N 4.15 -1.28 -0.53", "N 0.53 4.15 1.28", "N 4.15 0.53 1.28"]}, "warnings_in_any_run_including_those_set_aside": {"cutoff_below_recommended": "The cutoff of 420 eV is below the recommended 700 eV.", "neb_end_point": "The last end point has a residual force of 0.105 eV/Å, so the barrier from this end point is underestimated.", "lost_moment": "An atom or the cell lost its initial magnetic moment."}, "run_times": ["a first look at one charge, with several r²SCAN relaxations side by side, in our DFT code (129 atoms): 50 s on 16 vCPUs (AMD EPYC).", "a stretch of the search, which is many r²SCAN relaxations and elastic bands, in our DFT code, 2 runs (129 to 433 atoms): 706 to 1,137 s each on 16 vCPUs (AMD EPYC).", "r²SCAN single point, in our DFT code, 2 runs (129 atoms): 13 to 17 s each on 16 vCPUs (AMD EPYC).", "r²SCAN single point, at the higher cutoff and on the finer mesh, in our DFT code, 2 runs (433 atoms): 65 to 86 s each on 16 vCPUs (AMD EPYC).", "relaxations in r²SCAN and then in HSE06, in our DFT code (129 atoms): 117 s on 16 vCPUs (AMD EPYC).", "elastic bands in r²SCAN and then in HSE06, with their ends' relaxations, in our DFT code (129 atoms): 268 s on 16 vCPUs (AMD EPYC).", "HSE06 single point, in our DFT code (129 atoms): 96 s on 16 vCPUs (AMD EPYC).", "r²SCAN single points that test a closed shell against spin-polarised states, in our DFT code, 3 runs (129 to 433 atoms): 43 to 164 s each on 16 vCPUs (AMD EPYC)."]}